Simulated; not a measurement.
{"formula": "La5CuPb3", "space_group": "P6_3/mcm", "property": "relaxed structure and formation energy", "method": {"name": "r²SCAN", "program": "our DFT code", "known_error": "On alloys and other crystals with few anions or none in our tests, it missed measured formation enthalpies by 0.05 eV per atom and volumes by 1.5% on average. Its competing phases and elements may have used any of our builds. Put on one zero, their energies agreed within 0.13 meV per atom in nine of ten, but about one magnetic run in fifty ended in another state."}, "notes": ["A learned potential took the relaxation's first steps, and DFT finished it. No distortion of lower symmetry was looked for, except any that an order of spins or orbitals brings, so the crystal may be unstable against one.", "The values with spin–orbit coupling rest on a further run, with no atom moved and the spins started along c. All the others leave it out. In our tests on six compounds, our DFT code and VASP differed by 0.01 eV per atom on average in the coupling's effect on the formation energy.", "The hull is built from a list of measured and predicted phases of these elements, in the same method. Most of those were relaxed by a learned potential and then loosely by DFT, which in a few left the potential's cell as it was.", "In our tests the cohesive energies of 22 transition metals missed by 0.4 eV per atom on average, and a compound carries its elements' errors in proportion.", "Without spin–orbit coupling, which lowers free atoms of Tl, Pb, Bi and Po, the cohesive energy is too high.", "The states at the Fermi level are averaged over about 0.1 eV.", "A label such as La1 counts that element's sites, in the structure's order.", "The formation energy is relative to double hcp La, fcc Cu and fcc Pb.", "Our list of phases has no other structure of this formula, so none was compared.", "r²SCAN can give a metal moments that are too large, or that the real one lacks, and can choose the wrong order."], "structure": {"cell": {"a": 9.749, "c": 7.054}, "sites": [["La", "4d", "1/3", "2/3", 0], ["La", "6g", 0.2571, 0, 0.25], ["Cu", "2b", 0, 0, 0], ["Pb", "6g", 0.6148, 0, 0.25]], "relaxed_in": "r²SCAN", "before_relaxation": {"source": "a calculated one from the Materials Project", "space_group": "P6_3/mcm", "cell": {"a": 9.755, "c": 7.134}, "sites": [["La", "4d", "1/3", "2/3", 0], ["La", "6g", 0.2524, 0, 0.25], ["Cu", "2b", 0, 0, 0], ["Pb", "6g", 0.6057, 0, 0.25]]}}, "values": {"formation_energy_eV_per_atom": -0.658, "energy_above_hull_meV_per_atom": 38, "cohesive_energy_eV_per_atom": 4.21, "band_gap_eV": 0.0, "states_at_fermi_level_per_eV_per_atom": 0.67, "unenhanced_sommerfeld_coefficient_mJ_per_K2_per_mol_of_atoms": 1.58, "density_g_per_cm3": 7.89, "volume_Å3_per_atom": 32.26, "magnetic_order": "ferromagnetic", "kind_of_order_is_decided_in_this_method": true, "net_moment_μB_per_formula_unit": 1.87, "formation_energy_with_spin_orbit_eV_per_atom": -0.677, "band_gap_with_spin_orbit_eV": 0.0, "states_at_fermi_level_with_spin_orbit_per_eV_per_atom": 0.71, "dimensions_of_bonding": 3, "is_polar": false, "nearest_neighbours_Å": {"La–Cu": 3.07, "La–Pb": 3.31}, "neighbours": {"La1": "6 Pb at 3.50 Å and 8 La (2 at 3.53 and 6 at 4.08 Å)", "La2": "2 Cu at 3.07 Å, 5 Pb (2 at 3.31, 1 at 3.49 and 2 at 3.74 Å) and 4 La at 4.08 Å", "Cu": "6 La at 3.07 Å and 2 Cu at 3.53 Å", "Pb": "9 La at 3.31 to 3.74 Å"}, "lowest_mixture_of_other_formulas": [{"formula": "La4Pb3", "space_group": "I-43d", "share_of_atoms": 0.778, "formation_energy_eV_per_atom": -0.848, "structure_is_from": "the Materials Project"}, {"formula": "LaCu", "space_group": "Pnma", "share_of_atoms": 0.222, "formation_energy_eV_per_atom": -0.162, "structure_is_from": "the Materials Project"}], "energy_above_that_mixture_meV_per_atom": 38}, "notes_on_the_results": {"notes": ["The relaxed crystal is itself among the listed phases, one from the Materials Project, and the Materials Project or the COD lists a sample in its space group."]}, "run_times": {"relaxation_and_ground_state": ["Our DFT code, r²SCAN single point, 2 runs (18 atoms): 26 s (80 k-points, light settings) and 62 s (36 k-points, spin-polarised) on 4 vCPUs (AMD EPYC).", "Our DFT code, r²SCAN single point, 14 runs (spin-polarised): from 14 s (18 atoms, 80 k-points, light settings) to 13 min (36 atoms, 126 k-points) on 16 vCPUs (AMD EPYC), summing to 28 min.", "Our DFT code, r²SCAN relaxation, 2 runs (spin-polarised): 39 s (18 atoms, 80 k-points, 6 steps) and 9.8 min (36 atoms, 126 k-points, 4 steps) on 16 vCPUs (AMD EPYC).", "Our DFT code, r²SCAN single point, 2 runs (36 atoms, 48 k-points, spin-polarised, light settings): 1.9 to 21 min each on 16 vCPUs (AMD EPYC).", "Our DFT code, r²SCAN single point with band energies (18 atoms, 252 k-points, bands at 68 k-points, spin-polarised): 77 s on 16 vCPUs (AMD EPYC).", "Our DFT code, r²SCAN single point with density of states (18 atoms, 36 k-points, 288-point k-mesh for the density of states, spin-polarised): 32 s on 16 vCPUs (AMD EPYC).", "Our DFT code, r²SCAN+SOC single point with density of states (18 atoms, 36 k-points, 288-point k-mesh for the density of states): 2.1 min on 16 vCPUs (AMD EPYC).", "Together these used 17 vCPU-hours."]}}